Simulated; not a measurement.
{"formula": "YZnAl4", "space_group": "Cmcm", "property": "relaxed structure and formation energy", "method": {"name": "r²SCAN", "program": "dft", "known_error": "On alloys and other crystals with few anions or none in our tests, it missed measured formation enthalpies by 0.05 eV per atom and volumes by 1.5% on average. Its competing phases and elements may have used any of our builds. Put on one zero, their energies agreed within 0.13 meV per atom in nine of ten, but about one magnetic run in fifty ended in another state."}, "notes": ["A learned potential took the relaxation's first steps, and DFT finished it. No distortion of lower symmetry was looked for, except any that an order of spins or orbitals brings, so the crystal may be unstable against one.", "The hull is built from a list of measured and predicted phases of these elements, in the same method. Most of those were relaxed by a learned potential and then loosely by DFT, which in a few left the potential's cell as it was.", "In our tests the cohesive energies of 22 transition metals missed by 0.4 eV per atom on average, and a compound carries its elements' errors in proportion.", "The states at the Fermi level are averaged over about 0.1 eV.", "A label such as Al1 counts that element's sites, in the structure's order.", "The formation energy is relative to hcp Y (ferromagnetic in r²SCAN, unlike the real metal; the moments lower that metal by about 40 meV per Y atom), hcp Zn and fcc Al.", "Our list of phases has no other structure of this formula, so none was compared."], "values": {"formation_energy_eV_per_atom": -0.256, "energy_above_hull_meV_per_atom": 95, "cohesive_energy_eV_per_atom": 3.58, "band_gap_eV": 0.0, "states_at_fermi_level_per_eV_per_atom": 0.37, "unenhanced_sommerfeld_coefficient_mJ_per_K2_per_mol_of_atoms": 0.88, "density_g_per_cm3": 3.97, "volume_Å3_per_atom": 18.26, "magnetic_order": "none", "dimensions_of_bonding": 3, "is_polar": false, "nearest_neighbours_Å": {"Zn–Al": 2.52, "Al–Al": 2.6, "Y–Al": 3.01}, "neighbours": {"Y": "11 Al at 3.01 to 3.48 Å and 2 Zn at 3.08 Å", "Zn": "7 Al (2 at 2.52, 1 at 2.60 and 4 at 2.61 Å) and 2 Y at 3.08 Å", "Al1": "6 Al (2 at 2.81 and 4 at 2.91 Å) and 4 Y at 3.19 Å", "Al2": "1 Zn at 2.60 Å, 8 Al (4 at 2.86 and 4 at 2.91 Å) and 3 Y (1 at 3.01 and 2 at 3.48 Å) [cuboctahedron]", "Al3": "3 Zn (1 at 2.52 and 2 at 2.61 Å), 4 Al (1 at 2.60, 1 at 2.81 and 2 at 2.86 Å) and 2 Y at 3.09 Å"}, "shortest_distances_of_other_pairs_Å": {"Zn–Zn": 3.99}, "lowest_mixture_of_other_formulas": [{"formula": "YZn2Al2", "space_group": "I4/mmm", "share_of_atoms": 0.417, "formation_energy_eV_per_atom": -0.467, "structure_is_by_analogy": true}, {"formula": "YAl3", "space_group": "P6_3/mmc", "share_of_atoms": 0.333, "formation_energy_eV_per_atom": -0.468, "structure_is_from": "the Materials Project"}, {"formula": "Al", "share_of_atoms": 0.25}], "energy_above_that_mixture_meV_per_atom": 95}, "structure": {"cell": {"a": 4.024, "b": 15.875, "c": 6.862}, "sites": [["Y", "4c", 0, 0.3873, 0.25], ["Zn", "4c", 0, 0.7403, 0.25], ["Al", "4a", 0, 0, 0], ["Al", "4c", 0, 0.5768, 0.25], ["Al", "8f", 0, 0.1749, 0.0604]], "relaxed_in": "r²SCAN", "before_relaxation": {"source": "a calculated one from the Alexandria database", "space_group": "Cmcm", "cell": {"a": 4.058, "b": 15.996, "c": 6.914}, "sites": [["Y", "4c", 0, 0.3875, 0.25], ["Zn", "4c", 0, 0.7406, 0.25], ["Al", "4a", 0, 0, 0], ["Al", "4c", 0, 0.5758, 0.25], ["Al", "8f", 0, 0.1739, 0.0602]]}}, "notes_on_the_results": {"notes": ["No lower state came from starting with parallel or opposed spins."]}, "run_times": {"relaxation_and_ground_state": ["The learned potential PET-MAD, first guess at the structure, which DFT may not use (12 atoms): 13 s on 4 vCPUs (AMD EPYC).", "r²SCAN single point, 8 runs (12 atoms): from 9 s (160 k-points, light settings) to 28 s (160 k-points, spin-polarised, light settings) on 4 vCPUs (AMD EPYC), summing to 2.2 min.", "r²SCAN single point, 4 runs (24 atoms, spin-polarised, light settings): from 11 s (96 k-points) to 12 s (80 k-points) on 16 vCPUs (AMD EPYC), summing to 46 s.", "r²SCAN relaxation, 2 runs (12 atoms): 12 s (162 k-points, 7 steps) and 12 s (384 k-points, 4 steps) on 16 vCPUs (AMD EPYC).", "r²SCAN single point with band energies (12 atoms, 240 k-points, bands at 217 k-points): 11 s on 16 vCPUs (AMD EPYC).", "Together these used 31 vCPU-minutes."]}}